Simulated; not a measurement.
{"formula": "Ba3Al2Te6", "space_group": "C2/c", "property": "band gap under pressure", "method": {"name": "r²SCAN+rVV10, from cells of slightly less and more volume with the shape and atoms relaxed, at 0 K", "program": "dft", "known_error": "In our tests of r²SCAN on nine mostly stiff crystals without moments, the gap's dE/d ln V was on average 1.0 eV from the measured one and its dE/dP 7 meV per GPa, though a soft crystal's error per GPa can be many times that."}, "notes": ["The slopes leave out spin–orbit coupling, which can change them.", "The remaining notes are on the crystal's structure and ground state.", "The gap in r²SCAN+rVV10 is typically 20 to 30% too narrow, by our tests.", "With spin–orbit coupling a gap in r²SCAN+rVV10 is usually too narrow, so it needn't be nearer the real one than the gap without."], "caution": "The crystal's structure or ground state is in some doubt; see the notes after the results.", "structure": {"cell": {"a": 10.109, "b": 15.879, "c": 10.106, "beta": 91.18}, "sites": [["Ba", "4e", 0, 0.0353, 0.25], ["Ba", "8f", 0.0896, 0.3598, 0.0144], ["Al", "8f", 0.1842, 0.1614, 0.5623], ["Te", "8f", 0.0683, 0.1392, 0.9581], ["Te", "8f", 0.1774, 0.4575, 0.3288], ["Te", "8f", 0.2189, 0.3091, 0.6768]], "relaxed_in": "r²SCAN+rVV10", "starting_structure": "a guess, made by putting other elements into a known structure and scaling its cell"}, "values": {"gap_slope_with_pressure_meV_per_GPa": -81.0, "gap_slope_with_log_volume_eV": 2.06, "least_direct_gap_slope_with_log_volume_eV": 2.06, "hydrostatic_bulk_modulus_GPa": 25.4}, "ground_state": {"method": "r²SCAN+rVV10", "program": "dft", "energy_above_hull_meV_per_atom": 28, "band_gap_eV": 2.13, "band_gap_with_spin_orbit_eV": 1.97, "magnetic_order": "none"}, "notes_on_the_results": {"notes": ["With 2% less and more volume (steps of 0.02 in ln V), and the shape and atoms relaxed, the pressure changes by +0.53 and −0.49 GPa, which is a bulk modulus of 25.4 GPa. Each 1% of volume changes a by 0.29%, b by 0.25% and c by 0.46%, and the angles too.", "The r²SCAN+rVV10 gap changes by −43 meV when squeezed and by +39 meV when stretched, so dE/d ln V is 2.06 eV and dE/dP is −81.0 meV per GPa.", "The gap stays direct, so the least direct gap has nearly the same slope.", "The remaining notes are on the crystal's structure and ground state.", "The ground state's band edges weren't searched for again with spin–orbit coupling, so its gap with that may be too wide."]}, "run_times": {"this_property": ["r²SCAN+rVV10 relaxation in a fixed cell, 7 runs (22 atoms, 48 k-points): from 25 s (1 step) to 53 s (5 steps) on 16 vCPUs, summing to 4.4 min.", "r²SCAN+rVV10 single point with band energies, 3 runs (22 atoms, 18 k-points, bands at 46 k-points): 18 to 37 s each on 16 vCPUs, summing to 79 s.", "Together these used 91 vCPU-minutes."]}}